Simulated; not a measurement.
{"step": "O3* → O2* + O*", "covered_by": "(Cp)*, 2 in the cell, or 1.3 a nm²", "abbreviations": {"Cp": "cyclopentadienyl, C5H5"}, "face": "Ru(0001)", "about": "Part of a network of reactions for the thermal atomic layer deposition of Ru on itself. The slab was cut from the crystal at rev-vdW-DF2's lattice (a = 2.711, c = 4.276 Å), and is 6.4 Å thick, with its lowest 50% of atoms held. In rev-vdW-DF2's tests of this slab with Cl, CO and an adatom, a finer k-mesh than the energies' moved an energy of adsorption by up to 0.01 eV (0.5%), a wider cell (where the site was the same) by 0.01 eV (0.6%), and more held layers by 0.07 eV (3.3%), where the percentages are of those energies' mean size.", "method": "Plane-wave PAW DFT in our DFT code. rev-vdW-DF2 made the structures and vibrations, from starts that learned potentials proposed, and r²SCAN+rVV10, optB88-vdW and RPBE are single points on those structures. optB88-vdW is close kin to rev-vdW-DF2, so their agreement shows little. RPBE has no dispersion, so it binds large fragments too weakly, to the slab and to each other. A star marks what is adsorbed. Energies are electronic, with no zero-point energy unless they say so. PET-MAD ran with D3 dispersion. The slab is Ru100, with its lowest 50 atoms held, in a cell of 1.59 nm² by 22.5 Å, with a dipole correction. Its k-mesh is 2×2 shifted for structures and 3×3 shifted for energies, which are extrapolated from a Gaussian smearing of 0.2 eV. Each energy had a search for lower electronic states. rev-vdW-DF2's also tested for a magnet, and the other methods have spin only where it found one. In a bond or a structure the slab's atoms are marked (s) and the layer's (l), and z is from the slab's highest atom under the layer alone. Atoms count as bonded within 1.22 times the sum of their covalent radii plus 0.1 Å, and hollows of different stacking aren't told apart. Wavenumbers are with the slab held still, so by the reduced mass the stretch of a bond to one of its atoms is too low, by up to about half where that atom is much the lighter. The layer is held still too, so the stretch of a heavy atom's bond to one of its light atoms can be several times too low. The layer's copies are spectators, and whatever the equation names is added to them. Every structure has that same count, which stay whole on the slab but are arranged anew, and its energy is taken against the layer alone, as its own search arranged it, which needn't be the lowest way. What is added can squeeze the spectators into the rest of a small cell, which can cost more than on a wide face at this coverage. Only a metal atom that is added, bare or in a complex, may bond to spectators, and not if one of its ligands is their like. Any other bond to one counts as another species, and so as another step. Whether such a layer would form, or last at a process's temperature, isn't tested here. Each reactant and product is at its lowest found, in a cell of its own with the whole layer. But O3* was sought by landing the free molecule, so a lower form may lie behind a barrier. A path may pass through such a form, and the values still count from the given one.", "the_layer_alone_in_rev-vdW-DF2": {"copies_by_their_bonds": {"C to 1 Ru (×5)": 2}}, "search": "The learned potential PET-MAD began 18 scans and 40 guesses with the bonds half made, and refined the lowest. DFT tried 4 of its lowest paths, and a lower one may exist. Moves between sites, of the spectators too, are taken to be faster than the step.", "known_errors": ["Against 15 barriers of small molecules on Ru, Rh, Ir and NiAl, derived from measurements (three are those of functionals that match molecular beams, one of them RPBE), the mean absolute error was 0.41 eV (46% of the mean size) in rev-vdW-DF2, 0.50 (55%) in r²SCAN+rVV10, 0.35 (39%) in optB88-vdW and 0.16 (18%) in RPBE. On average rev-vdW-DF2 put the 7 from the gas 0.56 eV (77%) too low, the 5 splittings on the surface 0.29 eV (31%) too low and the 3 recombinations 0.28 eV (22%) too high. In rev-vdW-DF2, 29 differences between them of over 0.2 eV (0.87 on average) were 58% off, and 86% had the right sign. So rev-vdW-DF2 missed our pass mark (0.2 eV and 25%, with differences under 50% off and 85% right in sign). RPBE met it. Trends between faces are barely tested. No measured case had a halogen, a precursor or a large ligand, or was on Mo or a silicide.", "That check is of clean faces. Among spectators only two values were checked, water's binding among O on Ru and CO's barrier to burning among O on Rh (with 0.44 of a layer, against the measured 0.5), and the mean absolute error was 0.18 eV (20% of the mean size) in rev-vdW-DF2, 0.33 (37%) in r²SCAN+rVV10, 0.18 (21%) in optB88-vdW and 0.27 (30%) in RPBE. These are too few for a pass.", "A lower arrangement may exist. A fragment that is no step's reactant has seldom had such a start.", "Of 161 random states and tops on covered faces, a search twice as long from another seed found one lower by over 0.1 eV for 29 (18%), by 1.12 eV at most, and only a higher one for 25. It found one for 1 of the 2 that had none.", "In 14 random cases with no spin in the narrower cells, VASP's r²SCAN+rVV10 gave the saddles' heights over their two ends within 0.008 eV of this program's on average (1.0% of their mean size), and 0.04 eV at worst."], "outcome": "On the lowest proposed path DFT found no saddle, and its start relaxed straight to the products. The top is no stationary point: DFT relaxed it with its reacting coordinates held where PET-MAD's path was highest, and with springs on any other bond within the adsorbate that was about to part.", "top_above_the_free_molecule_eV": {"covered": {"rev-vdW-DF2": -3.53, "r²SCAN+rVV10": -3.91, "optB88-vdW": -3.64, "RPBE": -2.53, "range": "1.38 eV, 41% of their mean size (0.38 eV without RPBE)", "signs": "agree"}}, "top_above_the_products_eV": {"covered": {"rev-vdW-DF2": 3.19, "r²SCAN+rVV10": 3.37, "optB88-vdW": 3.2, "RPBE": 3.02, "range": "0.35 eV, 11% of their mean size (0.18 eV without RPBE)"}}, "entrance": "PET-MAD pressed the molecule through the layer onto the slab and lifted it off in several ways, and DFT relaxed only the highest point of the lowest one or two, with the height of its centre held and springs that keep its bonds from stretching far, which can raise it. A point whose layer then moved by over 0.8 Å is passed over, so the easiest way in may be lower. It lay 4.0 Å from the slab, and at -0.62 eV against the free molecule in rev-vdW-DF2. So no clear barrier over the gas was seen, but the potential may hide one further in.", "rates": {"about": "By transition-state theory, at kT/h over the highest in free energy of the top and the two sides, with no tunnelling, diffusion or count of equivalent paths. Where two fragments meet, a constant is per site, and is to be multiplied by both coverages. The adsorbate's atoms vibrate harmonically on a rigid slab, with imaginary modes and those under 50 cm⁻¹ raised to that, which understates the entropy of what is loosely bound. They leave out the layer's own vibrations and the entropy of its arrangements. The reactants apart have no energy here, so no rise to them is counted.", "°C": [200, 300, 400], "backward": {"rev-vdW-DF2_zero_point_change_to_the_top_eV": -0.03, "rev-vdW-DF2_prefactor_over_the_top_at_300_°C_per_s": "1.3e+13", "log10_rate_constant_per_s": {"rev-vdW-DF2": [-20.6, -14.7, -10.5], "r²SCAN+rVV10": [-22.6, -16.3, -11.9], "optB88-vdW": [-20.7, -14.8, -10.6], "RPBE": [-18.8, -13.2, -9.3], "range": [3.8, 3.1, 2.6], "range_without_RPBE": [2.0, 1.6, 1.4]}}}, "in_rev-vdW-DF2": {"apart": {"O*": "O to 3 Ru", "O2*": "O to 1 Ru; O to 2 Ru"}, "along_the_path": {"top": {"eV_against_the_top_on_the_structures_mesh": 0.0, "parting_O1–O2_Å": 1.52, "bonded": "O to 1 Ru (×3)"}, "after": {"eV_against_the_top_on_the_structures_mesh": -5.98, "parting_O1–O2_Å": 4.25, "bonded": "O to 3 Ru (×3)"}}, "at_the_top": {"bonds_to_the_slab_Å": {"O1–Ru(s)": [2.02], "O2–Ru(s)": [2.19], "O3–Ru(s)": [2.04]}, "own_bonds_Å": {"O1–O2": 1.52, "O2–O3": 1.45}, "bader_charge_e": -1.09, "bader_charges_e": {"O1": -0.51, "O2": -0.14, "O3": -0.45}, "work_function_eV": {"the_layer_alone": 4.33, "with_it": 4.49}, "wavenumbers_cm-1": "360i 113 144 184 309 394 460 493 656", "to_the_nearest_spectators_Å": ["O3–H(l) 2.49", "O1–H(l) 2.98"], "structure_Å": "O1 0.00 0.00 1.67; O2 -1.18 0.92 1.93; O3 -0.71 2.29 1.89; Ru(s) 0.79 0.55 -0.10; Ru(s) -1.96 0.63 -0.10; Ru(s) -0.59 2.93 -0.04; H(l) -1.63 4.51 2.52; H(l) 2.86 0.18 2.49"}}, "notes": ["O3* has no energy on this layer, as no state was found in which both stay whole, with no bond between them that would count as another species.", "Some of the clean face's values are from a cell of another width.", "Past the top further bonds part, to give 3 O*, so the path doesn't end at the equation's products."], "doubts": ["Some of these results are doubtful; see the notes after them."], "notes_on_the_results": {"doubts": ["In rev-vdW-DF2 3 of 4 starts of O2* didn't stay as they were. The lowest of those became 2 O*, 3.26 eV below the given state, which may be short-lived.", "On PET-MAD 6 of 56 starts of O2* broke up, so it may split where it reaches the slab, as most of those starts put it in a ready hole in the layer. Its state is only the lowest that stayed whole."]}, "run_times": ["a search for a fragment's layers with the learned potential PET-MAD (180 atoms): 3,117 s on 16 vCPUs (AMD EPYC).", "anneals by molecular dynamics, and relaxations with a learned potential, and not DFT (120 atoms): 111 s on one shared H100.", "relaxations with a learned potential, and not DFT (120 atoms): 2 s on one shared H100.", "rev-vdW-DF2 relaxation of a slab in our DFT code, 4 runs (120 atoms): 376 to 642 s each on 16 vCPUs (AMD EPYC).", "rev-vdW-DF2 single point on a slab in our DFT code, with a search for lower electronic states, 4 runs (120 to 123 atoms): 217 to 3,959 s each on 16 vCPUs (AMD EPYC, Intel Xeon).", "a search for a fragment's poses with the learned potential PET-MAD (103 atoms): 929 s on 16 vCPUs (AMD EPYC).", "a search for a step's saddles with the learned potential PET-MAD, 2 runs (103 to 123 atoms): 1,444 to 2,083 s each on 16 vCPUs (Intel Xeon).", "a search for a fragment's poses among spectators with the learned potential PET-MAD (123 atoms): 901 s on 16 vCPUs (AMD EPYC).", "rev-vdW-DF2 search for a saddle and its ends in our DFT code, with the learned potential PET-MAD choosing the steps (123 atoms): 2,675 s on 16 vCPUs (AMD EPYC).", "r²SCAN+rVV10 single point on a slab in our DFT code, with a search for lower electronic states, 2 runs (120 to 123 atoms): 756 to 888 s each on 16 vCPUs (Intel Xeon).", "optB88-vdW single point on a slab in our DFT code, with a search for lower electronic states, 2 runs (120 to 123 atoms): 120 to 198 s each on 16 vCPUs (AMD EPYC, Intel Xeon).", "RPBE single point on a slab in our DFT code, with a search for lower electronic states, 2 runs (120 to 123 atoms): 87 to 190 s each on 16 vCPUs (AMD EPYC, Intel Xeon).", "rev-vdW-DF2 force constants of an adsorbate by finite differences in our DFT code (123 atoms): 797 s on 16 vCPUs (AMD EPYC)."]}